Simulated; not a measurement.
{"material": "amorphous LaAlO₃", "defect": "interstitial O", "method": "These results are calculated by density functional theory, in the hybrid HSE06 unless a key names another functional. The film is modelled by 6 periodic cells, with no surface, which were chosen from 8 for a low energy and a wide gap. First the learned potential PET-MAD-S 1.6 quenched them from the melt at about 60 K/ps, with springs to keep hot anions from pairing. r²SCAN then aged each by keeping whichever of over 100 local disturbances lowered it, and r²SCAN+rVV10 relaxed it to zero stress. Plain r²SCAN then relaxed its atoms once more. Each site is a random hollow of a cell. The film only relaxes about the defect, and isn't melted or annealed with it. The search can move the defect by a bond or more, and to another place at each charge. Our plane-wave PAW DFT code relaxed each charge at fixed volume and spin, first in r²SCAN (500 eV) from distorted starts and from the neighbouring charges' structures, and then in HSE06 (450 eV) from the best of those, at the k-point (¼, ¼, ¼), with Γ too for the band edges. Spin–orbit coupling and zero-point motion are left out. Charged cells have Kumagai and Oba's correction, and vertical levels that of Gake et al., both in our own code, with the film's dielectric constants from perturbation theory in r²SCAN, at Γ in one to three of its cells.", "known_error": "In our tests, mostly on vacancies, H and main-group guests in oxides and nitrides, a site's thermodynamic level in HSE06 moved by 0.05 eV in VASP at the same structures (root mean square), by 0.2 in a cell four times as large, and by 0.2 with 60% more starts, which moved a mean of six sites by 0.1. Most hardly moved, and a few by 1 eV or more. Those starts moved HSE06's vertical levels by 0.4 eV, and formation energies in both HSE06 and r²SCAN by 0.2, apart from two sites in Si₃N₄. Where we compared them, HSE06's gaps of such cells lay from about 1.5 eV under measured ones (SiO₂ and AlN) to about 1 over (Nb₂O₅), so whether a level near an edge is in a real film's gap isn't settled.", "check_against_measurements": "In HSE06, eleven vertical levels in amorphous oxides were 0.9 eV from measured absorption, photoemission and detrapping energies (root mean square), which misses our bar of 0.6, though an absorption also has the attraction that these leave out. The error in a change was 1.2 eV, against 2.1 for predicting none. HSE06's thermodynamic levels in two silicate glasses failed against redox potentials in melts: under 80% of pairs were in order, and changes were worse than predicting none. A melt compensates each charge and these cells don't, and the errors follow the defect's charge, by about 1 eV for each unit.", "definitions": "A level is the Fermi level at which two relaxed charges are equal in energy, whatever barrier lies between them. A vertical level keeps the atoms of its first charge, and has no attraction between electron and hole. Each method's edges are its own highest filled and lowest empty levels of the same cell with nothing added. They can be tail states, and they and the film's own traps can lie on the miscoordinated atoms that a fast quench leaves. U is the level at which a charge gains an electron less that at which it loses one. It is given only at sites where every carrier is on or beside the defect, so its mean needn't be the difference of the mean levels. A carrier counts as spread if under about half of it lies in a sphere of 15 atoms' volume. So small a cell can't hold a shallow, hydrogen-like state. A state with no unpaired electron is spin-restricted. Each method has its own state of each charge, which is the lowest that it found, except that one with a spread carrier has to be 0.7 eV lower to count, and one with a carrier trapped elsewhere 0.5 eV. Charges that weren't tried can be lower, as the film itself can trap further carriers. A bond is any contact within 0.45 Å of the covalent radii's sum that no third atom bridges at over 80°. Formation energies have the Fermi level at the method's own valence edge, and exchange atoms with O₂ molecules. They leave out what the glass itself gained, where undoing the defect shows a gain. An atom's spin or share is that in its Voronoi cell.", "charges_tried": ["+1", "0", "−1", "−2"], "site": "1 of 6", "place_angstrom": [9.28, 6.46, 10.57], "the_host_cells_atoms_by_number_of_bonds_in_r2scan": {"Al": {"4": 18, "5": 3}, "La": {"6": 6, "7": 9, "8": 5, "9": 1}, "O": {"3": 19, "4": 42, "5": 2}}, "structure_before_relaxing_made_from_the_r2scan_host": {"lattice_angstrom": [[11.308, -0.097, 0.206], [-0.097, 11.416, 0.007], [0.204, 0.007, 11.607]], "positions_angstrom": {"Al1": [1.47, 2.74, 6.25], "Al2": [2.61, 8.55, 4.9], "Al3": [5.11, 5.37, 9.05], "Al4": [10.72, 0.56, 5.37], "Al5": [3.9, 3.0, 1.41], "Al6": [9.84, 9.94, 7.42], "Al7": [2.59, 4.5, 3.79], "Al8": [10.85, 7.65, 5.43], "Al9": [9.4, 4.23, 0.49], "Al10": [3.88, 0.74, 11.05], "Al11": [4.68, 2.21, 4.29], "Al12": [1.26, 10.45, 0.66], "Al13": [3.54, 9.13, 10.35], "Al14": [1.08, 6.88, 10.67], "Al15": [7.06, 7.38, 7.76], "Al16": [10.46, 9.15, 10.4], "Al17": [0.74, 9.8, 3.15], "Al18": [0.61, 4.41, 1.35], "Al19": [4.67, 7.02, 3.39], "Al20": [3.34, 0.16, 5.91], "Al21": [7.64, 9.97, 2.11], "La22": [6.93, 4.98, 2.39], "La23": [7.05, 3.17, 10.75], "La24": [7.0, 4.27, 6.32], "La25": [4.63, 10.68, 2.52], "La26": [1.61, 1.46, 2.86], "La27": [2.09, 5.69, 7.29], "La28": [3.55, 5.96, 0.56], "La29": [10.14, 7.19, 1.77], "La30": [7.06, 10.79, 10.01], "La31": [7.03, 7.64, 11.42], "La32": [4.37, 8.85, 7.37], "La33": [9.77, 5.81, 8.59], "La34": [1.37, 3.31, 9.9], "La35": [1.24, 11.2, 8.58], "La36": [10.24, 0.76, 11.65], "La37": [6.98, 11.3, 6.13], "La38": [7.73, 7.98, 4.71], "La39": [4.73, 2.14, 8.08], "La40": [10.33, 4.53, 4.85], "La41": [9.42, 1.89, 8.11], "La42": [8.16, 1.67, 3.16], "O43": [8.83, -0.09, 1.9], "O44": [5.46, 1.11, 10.31], "O45": [1.05, 4.07, 3.05], "O46": [3.28, 5.95, 3.18], "O47": [8.37, 1.33, 10.23], "O48": [6.22, 4.05, 8.69], "O49": [2.42, 3.74, 0.78], "O50": [3.03, 7.37, 6.08], "O51": [0.83, 0.72, 0.96], "O52": [9.27, 3.98, 6.99], "O53": [4.03, 8.61, 3.82], "O54": [9.3, 4.18, 10.26], "O55": [8.14, 8.28, 2.21], "O56": [8.94, 9.78, 10.97], "O57": [5.25, 9.03, 9.96], "O58": [11.01, 3.25, 0.4], "O59": [10.76, 9.21, 8.68], "O60": [0.01, 11.2, 3.86], "O61": [0.2, 9.25, 1.59], "O62": [5.29, 3.91, 0.98], "O63": [2.28, 4.11, 5.46], "O64": [8.03, 6.43, 6.65], "O65": [5.95, 1.5, 3.35], "O66": [5.06, 2.96, 5.77], "O67": [0.86, 5.82, 9.3], "O68": [6.89, 10.2, 3.76], "O69": [5.47, 5.98, 10.64], "O70": [3.55, 4.52, 8.88], "O71": [0.3, 2.2, 5.05], "O72": [9.04, 0.99, 5.26], "O73": [10.21, 4.85, 2.09], "O74": [9.87, 6.86, 4.19], "O75": [2.8, 9.53, 8.83], "O76": [7.05, 1.78, 7.45], "O77": [2.47, 1.4, 6.81], "O78": [3.68, 3.2, 3.19], "O79": [5.31, 6.98, 1.72], "O80": [2.21, 10.49, 2.44], "O81": [11.23, 1.38, 9.61], "O82": [0.78, 3.56, 7.61], "O83": [0.45, 10.33, 10.75], "O84": [5.43, 6.63, 7.86], "O85": [3.59, 0.8, 4.32], "O86": [8.13, 3.95, 4.2], "O87": [8.21, 5.77, 0.66], "O88": [6.28, 10.05, 0.96], "O89": [6.06, 6.34, 4.24], "O90": [0.99, 5.96, 0.57], "O91": [4.71, 11.34, 6.86], "O92": [3.79, 1.29, 1.13], "O93": [8.23, 3.04, 1.16], "O94": [2.86, 1.42, 9.79], "O95": [11.26, 6.31, 6.47], "O96": [3.17, 10.48, 11.45], "O97": [10.81, 7.54, 10.97], "O98": [0.94, 8.45, 4.29], "O99": [9.76, 8.92, 5.99], "O100": [7.98, 7.35, 9.24], "O101": [2.65, 7.69, 10.85], "O102": [6.69, 8.86, 6.8], "O103": [10.95, -0.05, 6.99], "O104": [2.56, 10.01, 5.87], "O105": [8.41, 10.8, 7.94], "O106": [9.28, 6.46, 10.57]}}, "gap_in_hse06_ev": 5.22, "gap_in_r2scan_ev": 4.06, "levels": [{"charges": "+1/0", "above_valence_edge_in_hse06_ev": 1.04, "below_conduction_edge_in_hse06_ev": 4.18, "above_valence_edge_in_r2scan_ev": 0.22}, {"charges": "0/−1", "above_valence_edge_in_hse06_ev": 2.3, "below_conduction_edge_in_hse06_ev": 2.92, "above_valence_edge_in_r2scan_ev": 1.29}, {"charges": "−1/−2", "above_valence_edge_in_hse06_ev": 1.31, "below_conduction_edge_in_hse06_ev": 3.91, "above_valence_edge_in_r2scan_ev": 0.61}, {"charges": "0/−2", "above_valence_edge_in_hse06_ev": 1.8, "below_conduction_edge_in_hse06_ev": 3.42, "above_valence_edge_in_r2scan_ev": 0.95}], "vertical_levels": [{"from_charge": "+1", "to_charge": "0", "above_valence_edge_in_hse06_ev": 2.9, "below_conduction_edge_in_hse06_ev": 2.32}, {"from_charge": "−1", "to_charge": "−2", "above_valence_edge_in_hse06_ev": 3.06, "below_conduction_edge_in_hse06_ev": 2.16}, {"from_charge": "−2", "to_charge": "−1", "above_valence_edge_in_hse06_ev": 0.06, "below_conduction_edge_in_hse06_ev": 5.16}], "u_by_charge_in_hse06_ev": {"0": 1.25, "−1": -0.98}, "states_in_hse06": [{"charge": "+1", "unpaired_electrons": 1, "carriers": "on or beside the defect", "lowest_of_the_charges_tried_at_fermi_levels": "below 1.04 eV", "formation_energy_in_hse06_ev": -0.73, "formation_energy_in_r2scan_ev": -0.06, "correction_included_in_hse06_ev": 0.17, "bonds_of_the_added_O": "O at 1.31, Al at 2.02, La at 2.62 Å", "O_atoms_that_moved_over_1.2_angstrom_and_may_have_moved_the_defect": 1, "new_bonds_between_anions": ["O54–O106 at 1.31 Å"], "atoms_with_most_spin": [{"atom": "O54", "spin": 0.48, "from_the_added_atom_angstrom": 1.3, "bonds": "O at 1.31, La at 2.55, La at 2.56, La at 3.12 Å"}, {"atom": "O106", "spin": 0.47}], "other_minima": [{"uncorrected_energy_over_this_in_hse06_ev": 0.33, "unpaired_electrons": 1}], "unpaired_electrons_tried_in_either_method": [1, 3], "starts": {"HSE06": 2, "r²SCAN": 21}, "largest_force_ev_per_angstrom": 0.028, "relaxed_positions_of_atoms_that_moved_over_0.15_angstrom": {"Al9": [9.41, 4.23, 0.82], "La23": [6.83, 2.99, 10.86], "La33": [9.88, 6.14, 8.35], "O48": [6.11, 3.93, 8.75], "O54": [8.63, 4.37, 9.71], "O67": [0.86, 5.94, 9.21], "O73": [10.28, 4.86, 2.25], "O106": [9.7, 4.55, 10.43]}}, {"charge": "0", "unpaired_electrons": 0, "carriers": "on or beside the defect", "lowest_of_the_charges_tried_at_fermi_levels": "above 1.04 eV and below 1.80 eV", "formation_energy_in_hse06_ev": 0.31, "formation_energy_in_r2scan_ev": 0.16, "bonds_of_the_added_O": "O at 1.45, Al at 1.91, La at 2.93 Å", "O_atoms_that_moved_over_1.2_angstrom_and_may_have_moved_the_defect": 1, "new_bonds_between_anions": ["O54–O106 at 1.45 Å"], "other_minima": [{"uncorrected_energy_over_this_in_hse06_ev": 0.24, "unpaired_electrons": 0}, {"uncorrected_energy_over_this_in_hse06_ev": 0.68, "unpaired_electrons": 0}], "unpaired_electrons_tried_in_either_method": [0, 2], "starts": {"HSE06": 3, "r²SCAN": 25}, "largest_force_ev_per_angstrom": 0.012, "relaxed_positions_of_atoms_that_moved_over_0.15_angstrom": {"Al9": [9.45, 4.22, 0.64], "La23": [6.9, 3.07, 10.8], "La33": [9.82, 5.93, 8.46], "O48": [6.06, 3.95, 8.68], "O52": [9.34, 3.96, 6.82], "O54": [8.63, 4.16, 9.54], "O106": [9.84, 4.16, 10.35]}}, {"charge": "−1", "unpaired_electrons": 1, "carriers": "on or beside the defect", "formation_energy_in_hse06_ev": 2.6, "formation_energy_in_r2scan_ev": 1.45, "correction_included_in_hse06_ev": 0.01, "bonds_of_the_added_O": "Al at 1.91, La at 2.48, La at 2.67, La at 2.70 Å", "O_atoms_that_moved_over_1.2_angstrom_and_may_have_moved_the_defect": 3, "atoms_with_most_spin": [{"atom": "O54", "spin": 0.61, "from_the_added_atom_angstrom": 2.3, "bonds": "Al at 1.84, La at 2.53, La at 2.55 Å"}, {"atom": "O106", "spin": 0.38}], "unpaired_electrons_tried_in_either_method": [1], "starts": {"HSE06": 1, "r²SCAN": 23}, "largest_force_ev_per_angstrom": 0.036, "relaxed_positions_of_atoms_that_moved_over_0.15_angstrom": {"Al9": [9.38, 4.2, 0.66], "Al13": [3.68, 9.04, 10.57], "Al19": [4.72, 6.83, 3.52], "Al20": [3.49, 0.15, 5.82], "La22": [6.82, 4.71, 2.51], "La25": [4.47, 10.16, 2.12], "La28": [3.48, 6.18, 0.64], "La31": [6.75, 7.65, 11.49], "La32": [4.32, 8.88, 7.51], "La33": [9.7, 5.97, 8.54], "O47": [8.38, 1.45, 10.15], "O52": [9.26, 4.02, 7.17], "O53": [4.08, 8.45, 3.85], "O54": [9.1, 4.45, 10.5], "O56": [9.05, 9.98, 10.9], "O57": [5.36, 9.1, 9.81], "O65": [6.17, 2.38, 3.36], "O66": [4.94, 3.04, 5.83], "O67": [0.69, 5.72, 9.28], "O68": [6.91, 10.38, 3.73], "O75": [2.93, 9.7, 9.01], "O76": [7.07, 1.81, 7.3], "O79": [4.17, 8.43, 0.57], "O85": [3.9, 0.76, 4.24], "O86": [8.32, 3.96, 4.32], "O87": [5.51, 6.63, 1.95], "O88": [6.45, 10.07, 0.86], "O89": [6.07, 6.17, 4.45], "O101": [2.58, 7.56, 10.49], "O106": [8.36, 5.67, 12.26]}}, {"charge": "−2", "unpaired_electrons": 0, "lowest_of_the_charges_tried_at_fermi_levels": "above 1.80 eV", "formation_energy_in_hse06_ev": 3.91, "formation_energy_in_r2scan_ev": 2.06, "correction_included_in_hse06_ev": 0.24, "bonds_of_the_added_O": "Al at 1.94, La at 2.35, La at 2.56, La at 2.57 Å", "O_atoms_that_moved_over_1.2_angstrom_and_may_have_moved_the_defect": 3, "unpaired_electrons_tried_in_either_method": [0], "starts": {"HSE06": 2, "r²SCAN": 12}, "largest_force_ev_per_angstrom": 0.026, "relaxed_positions_of_atoms_that_moved_over_0.15_angstrom": {"Al13": [3.68, 9.04, 10.56], "Al19": [4.72, 6.83, 3.53], "Al20": [3.5, 0.16, 5.82], "La22": [6.87, 4.76, 2.45], "La25": [4.47, 10.15, 2.11], "La28": [3.49, 6.18, 0.63], "La31": [6.8, 7.61, 11.52], "La32": [4.35, 8.89, 7.51], "O53": [4.08, 8.45, 3.86], "O55": [8.16, 8.37, 2.35], "O56": [9.05, 9.93, 10.92], "O57": [5.36, 9.09, 9.81], "O65": [6.19, 2.34, 3.38], "O66": [4.93, 3.03, 5.82], "O67": [0.71, 5.71, 9.28], "O68": [6.89, 10.36, 3.75], "O75": [2.94, 9.71, 9.01], "O76": [7.08, 1.83, 7.31], "O79": [4.15, 8.43, 0.58], "O85": [3.88, 0.77, 4.24], "O86": [8.33, 4.0, 4.28], "O87": [5.5, 6.65, 1.95], "O88": [6.45, 10.05, 0.88], "O89": [6.07, 6.18, 4.46], "O101": [2.6, 7.56, 10.47], "O106": [8.36, 5.76, 12.35]}}]}